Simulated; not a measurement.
{"formula": "CaMn2Sb2", "space_group": "P-3m1", "property": "Mössbauer parameters", "of": {"nucleus": "121Sb"}, "method": {"name": "r²SCAN+rVV10", "program": "dft", "known_error": "In our tests its isomer shifts missed 16 measured ones by 0.5 mm/s on average, and its quadrupole couplings missed 83 measured ones of various elements, three of them Sb's, by 10% in the median."}, "notes": ["The parameters are for atoms at rest. Velocities are for the γ ray of 37.13 keV. The coupling is eQVzz, for the ground level's tabulated quadrupole moment Q of −543 mb (Stone, IAEA, INDC(NDS)-0833, 2021).", "The hyperfine field rests on the calculated magnetic order, leaves out its orbital and dipolar parts, and isn't given as a value. At Sb in Pd₂MnSb it was 15% too large (Phys. Rev. C 13, OSTI 7362589).", "The isomer shift is against InSb, from the density at the nucleus by a straight line that is fitted to the measured shifts of 16 sites. In our tests that line put InSb itself at +0.47 mm/s, and not at zero. How well it ranks similar crystals hasn't been tested.", "Spin–orbit coupling is left out, which can move the gradients at and beside Sb. In our tests it moved some heavy elements' by next to nothing, and Bi's in Bi₂Se₃ by over half.", "The gradients are those of the magnetic state, whose order, uneven filling of the orbitals or slight distortion can give a site a gradient or an asymmetry that the structure's symmetry forbids.", "The remaining notes are on the crystal's structure and ground state.", "A non-collinear magnetic order, of which none was calculated, may be lower.", "Without a U, the gap in r²SCAN+rVV10 of a compound with moments on an open d shell can be several times too narrow.", "With spin–orbit coupling a gap in r²SCAN+rVV10 is usually too narrow, so it needn't be nearer the real one than the gap without.", "r²SCAN+rVV10 can choose the wrong magnetic order, or give one to a crystal that really has none."], "structure": {"cell": {"a": 4.499, "c": 7.406}, "sites": [["Ca", "1a", 0, 0, 0], ["Mn", "2d", "1/3", "2/3", 0.3807], ["Sb", "2d", "1/3", "2/3", 0.7467]], "relaxed_in": "r²SCAN+rVV10", "starting_structure": "a calculated one from the Materials Project"}, "values": {"sites": {"Sb": {"isomer_shift_mm_per_s": 1.66, "quadrupole_coupling_mm_per_s": 0.27, "Vzz_1e21_V_per_m2": -0.61, "asymmetry": 0, "Vzz_axis": "along c (towards a neighbouring Mn)", "contact_hyperfine_field_T": null}}}, "ground_state": {"method": "r²SCAN+rVV10", "program": "dft", "energy_above_hull_meV_per_atom": 0, "magnetic_order": "antiferromagnetic"}, "notes_on_the_results": {"notes": ["At Sb the calculation gives a contact hyperfine field of size 7.4 T.", "By Löwdin's projections, Sb's valence shell holds 1.65 s and 4.42 p electrons, of which the p orbital along the axis of Vzz holds 1.46 electrons, and the two across it 1.48 each on average. These counts move charge from anions to cations, so they compare only between sites with like neighbours, and to about 0.03 electron. In our tests an imbalance of under 0.2 electron followed the gradient poorly. In a few test crystals an s electron was worth about −19 mm/s of shift, and a p electron +1."]}, "run_times": {"this_property": ["r²SCAN+rVV10 single point with electric field gradients (5 atoms, 384 k-points, spin-polarised): 23 s on 4 vCPUs (AMD EPYC).", "r²SCAN+rVV10 single point (5 atoms, 384 k-points, spin-polarised): 31 s on 4 vCPUs (AMD EPYC).", "Together these used 3.6 vCPU-minutes."]}}